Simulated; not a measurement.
{"formula": "CaCr2Al10", "space_group": "P4/nmm", "property": "relaxed structure and formation energy", "method": {"name": "r²SCAN", "program": "dft", "known_error": "On magnetic metals in our tests, it missed measured formation enthalpies by 0.08 eV per atom and volumes by 2% on average. Its competing phases and elements may have used one too. Put on one zero, their energies agreed within 0.13 meV per atom in nine of ten, but about one magnetic run in fifty ended in another state."}, "notes": ["A learned potential took the relaxation's first steps, and DFT finished it. No distortion of lower symmetry was looked for, except any that an order of spins or orbitals brings, so the crystal may be unstable against one.", "The hull is built from a list of measured and predicted phases of these elements, in the same method. Most of those were relaxed by a learned potential and then loosely by DFT, which in a few left the potential's cell as it was.", "In our tests the cohesive energies of 22 transition metals missed by 0.4 eV per atom on average, and a compound carries its elements' errors in proportion.", "The states at the Fermi level are averaged over about 0.1 eV.", "A label such as Ca1 counts that element's sites, in the structure's order.", "Our list of phases has no other structure of this formula, so none was compared.", "r²SCAN puts the magnetic metals Cr, Fe and Co too low in energy beside many of their compounds, so one that has been made can seem unstable, most of all where that element is among its competing phases. In our tests, the formation energies of CoSb, Co₂P, Zr₂Co, HfCo₂, FeGe, FeSi and Cr₃Si lay about 0.1 to 0.2 eV per atom above measured ones, but those of Pt's alloys with Cr or Fe (CrPt₃, FePt, FePt₃ and Fe₃Pt) lay about as far below.", "r²SCAN can give a metal moments that are too large, or that the real one lacks, and can choose the wrong order."], "structure": {"origin_choice": 2, "cell": {"a": 12.91, "c": 5.185}, "sites": [["Ca", "2a", 0.75, 0.25, 0], ["Ca", "2c", 0.25, 0.25, 0.4873], ["Cr", "8i", 0.25, 0.5091, 0.7501], ["Al", "8g", 0.0753, 0.9247, 0], ["Al", "8h", 0.136, 0.864, 0.5], ["Al", "8i", 0.25, 0.0085, 0.2523], ["Al", "8j", 0.0758, 0.0758, 0.5183], ["Al", "8j", 0.1397, 0.1397, 0.9748]], "relaxed_in": "r²SCAN", "before_relaxation": {"source": "a calculated one from the Materials Project", "space_group": "P4/nmm", "origin_choice": 2, "cell": {"a": 12.878, "c": 5.159}, "sites": [["Ca", "2a", 0.75, 0.25, 0], ["Ca", "2c", 0.25, 0.25, 0.4812], ["Cr", "8i", 0.25, 0.5096, 0.7462], ["Al", "8g", 0.0758, 0.9242, 0], ["Al", "8h", 0.1364, 0.8636, 0.5], ["Al", "8i", 0.25, 0.0111, 0.2511], ["Al", "8j", 0.0754, 0.0754, 0.5186], ["Al", "8j", 0.1408, 0.1408, 0.9631]]}}, "values": {"formation_energy_eV_per_atom": -0.191, "energy_above_hull_meV_per_atom": 16, "cohesive_energy_eV_per_atom": 3.65, "band_gap_eV": 0.0, "states_at_fermi_level_per_eV_per_atom": 0.39, "unenhanced_sommerfeld_coefficient_mJ_per_K2_per_mol_of_atoms": 0.91, "density_g_per_cm3": 3.18, "volume_Å3_per_atom": 16.62, "magnetic_order": "antiferromagnetic", "kind_of_order_is_decided_in_this_method": true, "net_moment_μB_per_formula_unit": 0.0, "dimensions_of_bonding": 3, "is_polar": false, "nearest_neighbours_Å": {"Cr–Al": 2.56, "Al–Al": 2.64, "Ca–Al": 3.18}, "neighbours": {"Ca1": "16 Al (4 at 3.19, 8 at 3.33 and 4 at 3.58 Å) and 4 Cr at 3.37 Å", "Ca2": "16 Al at 3.18 to 3.35 Å and 4 Cr at 3.61 Å", "Cr": "10 Al at 2.56 to 2.78 Å and 2 Ca at 3.37 and 3.61 Å [icosahedron]", "Al1 and Al4": "2 Cr at 2.74 to 2.78 Å, 9 Al at 2.64 to 3.17 Å and 1 Ca at 3.18 to 3.19 Å", "Al2 and Al3": "2 Cr at 2.56 to 2.61 Å, 8 Al at 2.64 to 2.94 Å and 2 Ca at 3.33 to 3.58 Å [distorted icosahedron]", "Al5": "8 Al at 2.64 to 3.05 Å, 2 Cr at 2.66 Å and 2 Ca at 3.23 and 3.33 Å [distorted icosahedron]"}, "lowest_mixture_of_other_formulas": [{"formula": "CrAl3", "space_group": "I4/mmm", "share_of_atoms": 0.615, "formation_energy_eV_per_atom": -0.201, "structure_is_from": "the Materials Project"}, {"formula": "CaAl2", "space_group": "Fd-3m", "share_of_atoms": 0.231, "formation_energy_eV_per_atom": -0.363, "structure_is_from": "the Materials Project"}, {"formula": "Al", "share_of_atoms": 0.154}], "energy_above_that_mixture_meV_per_atom": 16}, "notes_on_the_results": {"notes": ["The formation energy is relative to fcc Ca, antiferromagnetic bcc Cr and fcc Al.", "The relaxed crystal is itself among the listed phases, one from the Materials Project, and the Materials Project or the COD lists a sample in its space group.", "Against the structure on which the magnetic orders were first compared, the lowest one's relaxation shifts atoms by up to 0.06 Å."]}, "run_times": {"relaxation_and_ground_state": ["The learned potential PET-OMat, first guess at the structure, which DFT may not use (52 atoms): 10 s on 4 vCPUs (AMD EPYC).", "r²SCAN single point, 40 runs: from 14 s (52 atoms, 12 k-points, spin-polarised) to 1.9 min (52 atoms, 72 k-points, spin-polarised, light settings) on 16 vCPUs (AMD EPYC), summing to 35 min.", "r²SCAN relaxation, 3 runs (52 atoms, spin-polarised, 6 steps): from 59 s (40 k-points) to 3.0 min (63 k-points) on 16 vCPUs (AMD EPYC), summing to 5.1 min.", "r²SCAN single point with band energies (52 atoms, 108 k-points, bands at 88 k-points, spin-polarised): 2.9 min on 16 vCPUs (AMD EPYC).", "Together these used 12 vCPU-hours."]}}